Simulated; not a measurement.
{"step": "Sc(acac)3* → Sc(CH3C(O)CHC(CH2)O)(acac)2* + H*", "covered_by": "Al*, 31 in the cell, or 15.3 a nm²", "abbreviations": {"acac": "acetylacetonate, C5H7O2"}, "face": "Al₃Sc(111)", "about": "Part of a network of reactions for the thermal atomic layer deposition of Al3Sc on itself. The slab was cut from the crystal at rev-vdW-DF2's lattice (a = 4.094 Å), and is 7.3 Å thick, with its lowest 50% of atoms held and Al and Sc outermost. In rev-vdW-DF2 it had the lowest surface energy of 9 endings of 5 low-index faces that aren't polar, each in its smallest cell, at chemical potentials midway between those of the film's equilibria with its two neighbouring solids. In rev-vdW-DF2's tests of this slab with Cl, CO and an adatom, a finer k-mesh than the energies' moved an energy of adsorption by up to 0.03 eV (2.3%), a wider cell (where the site was the same) by 0.04 eV (2.8%), and more held layers by 0.11 eV (7.6%), where the percentages are of those energies' mean size.", "method": "Plane-wave PAW DFT in our DFT code. rev-vdW-DF2 made the structures and vibrations, from starts that learned potentials proposed, and r²SCAN+rVV10, optB88-vdW and RPBE are single points on those structures. optB88-vdW is close kin to rev-vdW-DF2, so their agreement shows little. RPBE has no dispersion, so it binds large fragments too weakly, to the slab and to each other. A star marks what is adsorbed. Energies are electronic, with no zero-point energy unless they say so. PET-MAD ran with D3 dispersion. The slab is Al84Sc28, with its lowest 56 atoms held, in a cell of 2.03 nm² by 32.5 Å, with a dipole correction. Its k-mesh is 2×2 shifted for structures and 2×2 shifted for energies, which are extrapolated from a Gaussian smearing of 0.2 eV. Each energy had a search for lower electronic states. rev-vdW-DF2's also tested for a magnet, and the other methods have spin only where it found one. In a bond or a structure the slab's atoms are marked (s) and the layer's (l), and z is from the slab's highest atom under the layer alone. Atoms count as bonded within 1.22 times the sum of their covalent radii plus 0.1 Å, and hollows of different stacking aren't told apart. Wavenumbers are with the slab held still, so by the reduced mass the stretch of a bond to one of its atoms is too low, by up to about half where that atom is much the lighter. The layer is held still too, so the stretch of a heavy atom's bond to one of its light atoms can be several times too low. The layer serves as the surface. Its atoms stay near their places in the lowest arrangement found in which all touch the slab, and none of the slab's moves by over about 1.8 Å. Each energy is taken against that layer alone. Whatever the equation names is added to the whole layer. Whether such a layer would form, or last at a process's temperature, isn't tested here. Each reactant and product is at its lowest found, in a cell of its own with the whole layer. But Sc(acac)3* was sought by landing the free molecule, so a lower form may lie behind a barrier. A path may pass through such a form, and the values still count from the given one.", "the_layer_alone_in_rev-vdW-DF2": {"copies_by_their_bonds": {"Al to 2 Al and 1 Sc": 12, "Al to 2 Al": 6, "Al to 1 Al": 6, "Al to 1 Al and 1 Sc": 6, "Al to 1 Sc": 1}, "contacts_of_bonding_length_between_copies": {"Al–Al": 93}}, "search": "The learned potential PET-MAD began 18 scans and 40 guesses with the bonds half made, and refined the lowest. DFT tried 2 of its lowest paths, and a lower one may exist. Moves between sites are taken to be faster than the step.", "known_errors": ["Against 15 barriers of small molecules on Ru, Rh, Ir and NiAl, derived from measurements (three are those of functionals that match molecular beams, one of them RPBE), the mean absolute error was 0.41 eV (46% of the mean size) in rev-vdW-DF2, 0.50 (55%) in r²SCAN+rVV10, 0.35 (39%) in optB88-vdW and 0.16 (18%) in RPBE. On average rev-vdW-DF2 put the 7 from the gas 0.56 eV (77%) too low, the 5 splittings on the surface 0.29 eV (31%) too low and the 3 recombinations 0.28 eV (22%) too high. In rev-vdW-DF2, 29 differences between them of over 0.2 eV (0.87 on average) were 58% off, and 86% had the right sign. So rev-vdW-DF2 missed our pass mark (0.2 eV and 25%, with differences under 50% off and 85% right in sign). RPBE met it. Trends between faces are barely tested. No measured case had a halogen, a precursor or a large ligand, or was on Mo or a silicide.", "In all 26 whole reactions that were checked against tabulated enthalpies (of metal halides, carbonyls and RuO₄), all four methods put the way from the gaseous precursor to the film too far uphill, by a mean 1.6 to 1.9 eV a molecule (47% to 57% of the mean size). Their spread doesn't show this error, and how it's shared among the steps is unknown.", "That check is of clean faces. Among spectators only two values were checked, water's binding among O on Ru and CO's barrier to burning among O on Rh (with 0.44 of a layer, against the measured 0.5), and the mean absolute error was 0.18 eV (20% of the mean size) in rev-vdW-DF2, 0.33 (37%) in r²SCAN+rVV10, 0.18 (21%) in optB88-vdW and 0.27 (30%) in RPBE. These are too few for a pass.", "A lower arrangement may exist. A fragment that is no step's reactant has seldom had such a start.", "Of 161 random states and tops on covered faces, a search twice as long from another seed found one lower by over 0.1 eV for 29 (18%), by 1.12 eV at most, and only a higher one for 25. It found one for 1 of the 2 that had none.", "In 14 random cases with no spin in the narrower cells, VASP's r²SCAN+rVV10 gave the saddles' heights over their two ends within 0.008 eV of this program's on average (1.0% of their mean size), and 0.04 eV at worst."], "outcome": "The top is a saddle that was converged on DFT's forces, with a negative curvature along its mode. DFT relaxations from its two sides gave the structures before and after it. Those could stop at 0.05 eV/Å, so either may be a shelf and no true minimum.", "top_above_the_reactants_eV": {"covered": {"rev-vdW-DF2": 1.02, "r²SCAN+rVV10": 1.1, "optB88-vdW": 1.04}, "clean": {"rev-vdW-DF2": 0.7, "r²SCAN+rVV10": 0.69, "optB88-vdW": 0.7, "RPBE": 1.12}}, "top_above_the_free_molecule_eV": {"covered": {"rev-vdW-DF2": -1.07, "r²SCAN+rVV10": -0.94, "optB88-vdW": -1.43, "RPBE": 1.92, "range": "3.35 eV, 250% of their mean size (0.49 eV without RPBE)", "signs": "differ, but only by RPBE's"}, "clean": {"rev-vdW-DF2": -2.22, "r²SCAN+rVV10": -2.42, "optB88-vdW": -2.44, "RPBE": 1.84}}, "rise_of_the_top_from_the_clean_face_eV": {"rev-vdW-DF2": 1.15, "r²SCAN+rVV10": 1.47, "optB88-vdW": 1.01, "RPBE": 0.08, "range": "1.39 eV, 150% of their mean size (0.46 eV without RPBE)", "signs": "agree"}, "rates": {"about": "By transition-state theory, at kT/h over the highest in free energy of the top and the two sides, with no tunnelling, diffusion or count of equivalent paths. Where two fragments meet, a constant is per site, and is to be multiplied by both coverages. The adsorbate's atoms vibrate harmonically on a rigid slab, with imaginary modes and those under 50 cm⁻¹ raised to that, which understates the entropy of what is loosely bound. They leave out the layer's own vibrations and the entropy of its arrangements. The products apart have no energy here, so no rise to them is counted.", "°C": [200, 300, 400], "forward": {"rev-vdW-DF2_zero_point_change_to_the_top_eV": -0.2, "rev-vdW-DF2_prefactor_over_the_top_at_300_°C_per_s": "4.5e+12", "log10_rate_constant_per_s": {"rev-vdW-DF2": [3.8, 5.4, 6.6], "r²SCAN+rVV10": [3.0, 4.7, 6.0], "optB88-vdW": [3.6, 5.2, 6.4], "RPBE": [-0.7, 1.7, 3.4], "range": [4.5, 3.7, 3.2], "range_without_RPBE": [0.8, 0.7, 0.6]}}, "from_the_gas": {"about": "Of an ideal gas that is trapped at every collision, and then either leaves or takes this step, on 15 sites a nm².", "collisions_per_site_and_s_at_10_Pa": [4400.0, 4000.0, 3700.0], "log10_chance_per_collision": {"rev-vdW-DF2": [0.0, 0.0, 0.0], "r²SCAN+rVV10": [0.0, 0.0, -0.3], "optB88-vdW": [0.0, 0.0, 0.0], "RPBE": [-27.1, -23.8, -21.4], "range": [27.1, 23.8, 21.4], "range_without_RPBE": [0.0, 0.0, 0.3]}}}, "in_rev-vdW-DF2": {"apart": {"Sc(acac)3*": "Sc to 2 Al; O to 1 Al (×3); C to 1 Al"}, "along_the_path": {"before": {"eV_against_the_top_on_the_structures_mesh": -1.06, "parting_C25–H28_Å": 1.1, "bonded": "Sc to 4 Al; O to 1 Al (×3); C to 1 Al (×2)"}, "top": {"eV_against_the_top_on_the_structures_mesh": 0.0, "parting_C25–H28_Å": 1.52, "bonded": "Sc to 3 Al; O to 1 Al (×3); C to 1 Al; H to 1 Al"}, "after": {"eV_against_the_top_on_the_structures_mesh": -0.56, "parting_C25–H28_Å": 2.75, "bonded": "Sc to 3 Al; O to 1 Al (×3); C to 1 Al; H to 2 Al"}}, "at_the_top": {"bonds_to_the_slab_Å": {"Sc1–Al(l)": [3.29, 3.3, 3.33], "O15–Al(l)": [1.88], "C22–Al(l)": [2.27], "H28–Al(l)": [1.97], "O29–Al(l)": [1.91], "O35–Al(l)": [1.89]}, "own_bonds_Å": {"C2–C6": 1.5, "Sc1–O7": 2.06, "C6–O7": 1.27, "C6–C8": 1.41, "C8–C10": 1.39, "C10–C11": 1.49, "Sc1–O15": 2.34, "C10–O15": 1.32, "C16–C20": 1.5, "Sc1–O21": 2.12, "C20–O21": 1.28, "C20–C22": 1.43, "C22–C24": 1.45, "C24–C25": 1.39, "Sc1–O29": 2.15, "C24–O29": 1.39, "C30–C34": 1.49, "Sc1–O35": 2.32, "C34–O35": 1.34, "C34–C36": 1.38, "C36–C38": 1.42, "C38–C39": 1.5, "Sc1–O43": 2.11, "C38–O43": 1.27}, "bader_charge_e": "not given, as its basins were doubtful", "work_function_eV": {"the_layer_alone": 4.22, "with_it": 3.04}, "wavenumbers_cm-1": "1140i 16 38 40 45 58 63 72 92 98 99 103 108 115 130 141 148 151 155 160 175 178 191 199 208 211 223 238 244 252 259 267 279 301 325 375 385 394 403 414 435 462 474 501 504 515 523 538 562 590 621 624 631 633 643 785 786 786 817 868 904 913 918 924 932 952 980 991 995 997 1000 1003 1005 1007 1010 1010 1024 1073 1153 1156 1181 1223 1237 1250 1318 1335 1340 1342 1343 1344 1347 1355 1390 1396 1405 1406 1408 1410 1417 1418 1421 1426 1430 1450 1454 1490 1501 1540 1554 2882 2894 2924 2924 2934 2943 2967 2975 2992 2998 3023 3024 3033 3041 3043 3046 3046 3102 3109 3113", "structure_Å": "Sc1 0.00 0.00 5.37; C2 0.34 -1.28 9.58; H3 -0.74 -1.27 9.77; H4 0.74 -0.32 9.94; H5 0.81 -2.10 10.14; C6 0.58 -1.38 8.09; O7 0.05 -0.47 7.38; C8 1.37 -2.44 7.59; H9 1.78 -3.13 8.32; C10 1.73 -2.68 6.27; C11 2.67 -3.79 5.93; H12 2.20 -4.48 5.21; H13 2.97 -4.36 6.82; H14 3.57 -3.39 5.44; O15 1.30 -1.95 5.25; C16 4.13 1.59 6.05; H17 4.64 0.80 5.48; H18 4.65 2.54 5.90; H19 4.19 1.31 7.12; C20 2.68 1.66 5.65; O21 2.01 0.57 5.73; C22 2.10 2.88 5.21; H23 2.58 3.80 5.57; C24 0.67 2.94 4.97; C25 -0.13 4.07 5.11; H26 -1.21 3.90 5.18; H27 0.27 4.91 5.68; H28 -0.24 4.72 3.74; O29 0.12 1.86 4.29; C30 -3.05 -3.17 6.62; H31 -3.42 -3.64 5.69; H32 -3.85 -3.18 7.37; H33 -2.20 -3.78 6.96; C34 -2.58 -1.78 6.32; O35 -1.58 -1.70 5.44; C36 -3.19 -0.66 6.84; H37 -4.07 -0.82 7.48; C38 -2.84 0.68 6.53; C39 -3.79 1.80 6.85; H40 -3.24 2.63 7.31; H41 -4.61 1.48 7.51; H42 -4.22 2.17 5.91; O43 -1.76 1.01 5.93; Al(l) 1.80 -1.98 3.44; Al(l) -1.85 -2.16 3.63; Al(l) -0.27 -0.75 2.16; Al(l) 2.88 2.86 3.08; Al(l) -1.55 5.18 2.35; Al(l) 0.10 1.95 2.39"}}, "notes": ["Sc(acac)3* is bound differently on the clean face (Sc to 3 Al; C to 1 Sc (×2); O to 1 Al (×2); C to 1 Al and 1 Sc; C to 1 Al; O to 1 Al and 1 Sc; O to 1 Sc), so the two faces' values are of unlike states.", "Sc(acac)3* is taken as it lands from the gas, with no full bond from its Sc to the slab. A form with one may be much lower, and may be the one in which it lands on another face.", "In RPBE the reactant lies above the free molecule at this structure, so barriers and rates from that state mean little there."], "doubts": ["Some of these results are doubtful; see the notes after them."], "notes_on_the_results": {"doubts": ["Sc(acac)3* moves an atom of the slab or the layer by 0.9 Å, so it doesn't simply lie on the face as that was cut.", "In rev-vdW-DF2 1 of 4 starts of Sc(acac)3* didn't stay as they were. The lowest of those moved an atom of the surface by 1.9 Å, 0.44 eV below the given state, which may be short-lived.", "The top moves distant atoms of the slab or the layer by up to 0.52 Å, so its energy may include a change of the face itself."]}, "run_times": ["a search for a fragment's layers with the learned potential PET-MAD (147 atoms): 6,110 s on 16 vCPUs (AMD EPYC).", "anneals by molecular dynamics, and relaxations with a learned potential, and not DFT, 2 runs (143 to 144 atoms): 109 to 143 s each on one shared H100.", "relaxations with a learned potential, and not DFT, 2 runs (143 to 144 atoms): 2 s each on one shared H100.", "rev-vdW-DF2 relaxation of a slab in our DFT code, 8 runs (143 to 144 atoms): 79 to 552 s each on 16 vCPUs (AMD EPYC, Intel Xeon).", "rev-vdW-DF2 single point on a slab in our DFT code, with a search for lower electronic states, 4 runs (143 to 186 atoms): 164 to 394 s each on 16 vCPUs (AMD EPYC, Intel Xeon).", "a search for a fragment's poses with the learned potential PET-MAD (186 atoms): 2,929 s on 16 vCPUs (Intel Xeon).", "a search for a step's saddles with the learned potential PET-MAD (186 atoms): 2,805 s on 16 vCPUs (Intel Xeon).", "rev-vdW-DF2 search for a saddle and its ends in our DFT code, with the learned potential PET-MAD choosing the steps (186 atoms): 3,401 s on 16 vCPUs (AMD EPYC).", "r²SCAN+rVV10 single point on a slab in our DFT code, with a search for lower electronic states, 2 runs (143 to 186 atoms): 171 to 379 s each on 16 vCPUs (AMD EPYC, Intel Xeon).", "optB88-vdW single point on a slab in our DFT code, with a search for lower electronic states, 2 runs (143 to 186 atoms): 62 to 134 s each on 16 vCPUs (AMD EPYC, Intel Xeon).", "RPBE single point on a slab in our DFT code, with a search for lower electronic states, 2 runs (143 to 186 atoms): 57 to 69 s each on 16 vCPUs (AMD EPYC, Intel Xeon).", "rev-vdW-DF2 force constants of an adsorbate by finite differences in our DFT code, 8 runs (186 atoms): 989 to 4,125 s each on 16 vCPUs (AMD EPYC, Intel Xeon)."]}